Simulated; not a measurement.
{"formula": "CsNaTiO3", "space_group": "Cmcm", "property": "point defect", "of": {"defect": "Na on Cs's site"}, "method": {"name": "HSE06 supercell at one k-point, with the atoms held where r²SCAN left them after a search in PBEsol, and corrected for its size", "program": "VASP 6.6.1, with our DFT code for the band gap and the permittivities, and pydefect 0.10.1 for the correction"}, "notes": ["Charges from +2 to −2 were calculated, in a supercell of 72 atoms whose images lie 11.2 Å apart. There, at one mean-value k-point, away from Γ, VASP relaxed 19 defect structures with PBEsol, and then, with r²SCAN, the best at each charge that the defect held. A relaxation stops, often at its first step in the second functional, once it is predicted to gain under 4 meV more in the first or 8 meV in the second, and that gain is counted. One that runs out of steps may have up to 50 meV left. The size correction (after Kumagai and Oba) uses a static permittivity of 7.4 to 16.1 by axis.", "An electron that might trap itself beside it wasn't sought.", "The remaining notes are on the crystal's structure and ground state.", "In a wide-gap oxide of Ti, V, Nb, Ta, Mo or W, the gap in r²SCAN is typically 0 to 15% below the measured edge of absorption, by our tests."], "caution": "Some of these results are doubtful; see the notes after them.", "values": {"stable_charges": null, "transition_levels": null}, "structure": {"cell": {"a": 6.007, "b": 11.207, "c": 5.627}, "sites": [["Cs", "4c", 0, 0.2317, 0.25], ["Na", "4c", 0, 0.9265, 0.25], ["Ti", "4c", 0, 0.5484, 0.25], ["O", "4c", 0, 0.7045, 0.25], ["O", "8e", 0.2885, 0, 0]], "relaxed_in": "r²SCAN", "starting_structure": "a calculated one from the Materials Project"}, "ground_state": {"method": "r²SCAN", "program": "our DFT code", "energy_above_hull_meV_per_atom": 0, "magnetic_order": "none"}, "notes_on_the_results": {"notes": ["VASP then ran HSE06 on three of the defect's structures and on the perfect cell, with the atoms held. Those are the states that were stable in r²SCAN or might become so, and the hybrid hasn't tested any other charge. The valence-band top is the perfect cell's highest level, moved by r²SCAN's step from its k-point to the true top, and the gap of 5.2 eV is HSE06's by our DFT code.", "Its levels in HSE06 aren't settled, since the study in r²SCAN, with self-interaction taken out, traps a hole on it, and the hybrid binds it less than that study does, and by under 0.6 eV if at all, on a structure from that study.", "Counting from the valence-band top, the study from r²SCAN's energies, in the same gap, has (+1/0) at 0.57 eV. That study's energy at a charge of +1 isn't plain r²SCAN's, whose self-interaction tends to spread a carrier. The trapped hole's energy is taken from its orbital, as calculated in the same structure without that carrier. Not all of that study's levels are settled.", "These further numbers aren't settled. By HSE06's own states, at +2, +1 and 0, the metastable (+1/0) lies 0.23 eV above the valence-band top, and (+2/0) lies 0.29 eV above the valence-band top."], "on_the_method": {"known_error": "This sort of defect wasn't checked systematically, but donors' levels deeper than 0.1 eV were 0.3 eV from measured ones on average, and anion vacancies' 0.5 eV."}}, "run_times": {"this_property": ["Our DFT code, r²SCAN single point (12 atoms, 48 k-points): 11 s on 4 vCPUs (Intel Xeon).", "Our DFT code, HSE06 single point with band energies, 2 runs (12 atoms, 36 k-points, bands at 1 k-point): 20 s each on 16 vCPUs (AMD EPYC).", "Our DFT code, r²SCAN single point with band energies (12 atoms, 90 k-points, bands at 4 k-points): 15 s on 4 vCPUs (Intel Xeon).", "Our DFT code, r²SCAN DFPT Γ-point phonons, permittivity and Born charges with their ground state (12 atoms, 48 k-points, further k-points of its own for the field's response): 19 s on 16 vCPUs (AMD EPYC).", "pydefect, finite-size charge corrections, 29 runs: 2 to 5 s each on 4 vCPUs, summing to 84 s.", "Its runs, timed or not, include those on the perfect crystal, and the semilocal search for the defect's structures."]}}